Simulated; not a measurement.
{"formula": "Ba3Y2O5F2", "space_group": "I4/mmm", "property": "elastic stiffness", "method": {"name": "r²SCAN, from the stresses under strains of about 1% with the atoms relaxed, at 0 K", "program": "dft", "known_error": "In our tests of r²SCAN on semiconductors and insulators without moments, the bulk modulus was typically 6% from the measured one (167 crystals), and the shear modulus 4%, mostly too high (57)."}, "notes": ["The constants are the independent ones, in Voigt's notation, with x along a and y in the plane of a and b.", "The first three moduli are a polycrystal's, as Hill's means of Reuss's and Voigt's bounds, and they give the sound speeds and the Debye temperature. The hydrostatic bulk modulus is a single crystal's, in the limit of zero pressure. The minimum conductivity is Cahill's estimate of what vibrations alone would carry in the same solid fully disordered, at high temperature, and isn't the crystal's.", "An elastically stable crystal can still have unstable vibrations.", "The remaining notes are on the crystal's structure and ground state.", "The gap in r²SCAN is typically 20 to 30% too narrow, by our tests."], "structure": {"cell": {"a": 4.399, "c": 22.491}, "sites": [["Ba", "2a", 0, 0, 0], ["Ba", "4e", 0, 0, 0.1765], ["Y", "4e", 0, 0, 0.4043], ["O", "2b", 0, 0, 0.5], ["O", "8g", 0, 0.5, 0.1075], ["F", "4e", 0, 0, 0.2947]], "relaxed_in": "r²SCAN", "starting_structure": "a calculated one, made by putting other elements into a structure from the Materials Project or the Crystallography Open Database and relaxing it with the learned potential PET-OMat"}, "values": {"bulk_modulus_GPa": 92.0, "shear_modulus_GPa": 37.8, "young_modulus_GPa": 99.6, "poisson_ratio": 0.32, "elastically_stable": true, "elastic_constants_GPa": {"C11": 150, "C12": 70.5, "C13": 58.8, "C33": 152, "C44": 27.7, "C66": 52.4}, "density_g_per_cm3": 5.4, "hydrostatic_bulk_modulus_GPa": 92.0, "bulk_modulus_bounds_GPa": [92.0, 92.0], "shear_modulus_bounds_GPa": [36.4, 39.1], "universal_anisotropy_index": 0.38, "bulk_over_shear_modulus": 2.44, "young_moduli_along_x_y_z_GPa": [109, 109, 120], "linear_compressibilities_along_x_y_z_per_TPa": [3.5, 3.5, 3.88], "longitudinal_sound_speed_km_per_s": 5.13, "transverse_sound_speed_km_per_s": 2.64, "mean_sound_speed_km_per_s": 2.96, "debye_temperature_K": 336, "minimum_lattice_thermal_conductivity_W_per_m_K": 0.84}, "ground_state": {"method": "r²SCAN", "program": "dft", "energy_above_hull_meV_per_atom": 21, "magnetic_order": "none"}, "run_times": {"this_property": ["r²SCAN relaxation in a fixed cell for the elastic constants, 5 runs (12 atoms, 100 k-points): from 11 s (3 steps) to 31 s (5 steps) on 4 vCPUs, summing to 98 s."]}}